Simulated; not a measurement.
{"film": "amorphous Nb₂O₅", "guest": "Pd", "method": "Plane-wave PAW DFT in our DFT code, at Γ, in fixed periodic cells with one added atom of the guest. Many starts were proposed by a learned potential, and r²SCAN found every structure here, with a cutoff of 330 eV, coarse grids and a held total spin. Energies are single points at those structures, with a free spin and the program's search for lower electronic states, in r²SCAN, r²SCAN+rVV10 and PBEsol at 570 eV, and in HSE06 and DD-PBE0 at 510 eV. (The cutoffs are smooth, and the program's warnings quote their upper ends, 10% higher.) Another method may prefer another site, spin or path than r²SCAN's. DD-PBE0 is PBE0 with 1/ε∞ of exact exchange, here 0.21. A full shell with a wide gap was tested for a magnetic state only in r²SCAN. There is no spin–orbit coupling, and no thermal or zero-point term. A cell's highest filled and lowest empty Kohn–Sham levels are given where they lie at the guest, shifted for its images, which can put them outside the gap.", "cells": "The film is modelled by 6 periodic cells, with no surface, which were chosen from 8 for a low energy and a wide gap. First the learned potential PET-MAD-S 1.6 quenched them from the melt at a median rate of about 60 K/ps, with springs to keep hot anions from pairing. r²SCAN, in an earlier build of our DFT code, then aged each by keeping whichever of over 100 local disturbances lowered it, and r²SCAN+rVV10 relaxed it to zero stress. This record uses 2 of them.", "check_against_measurements": "We found no measured energy of solution or charge level to check these against. Ten ions' bonds in silica, two silicate glasses and As₂Se₃ were a mean of 3.7% from those in X-ray absorption, and mostly too long, which missed our mark of 3%. The measured ions have compensating charges nearby, which these lack, and six are in a glass of another composition.", "known_errors": "Cells scatter by a median 0.14 eV, and in 10 trials another seed's first search moved the stablest energy by a mean of 0.15 eV (each about 6% of a typical one), and at worst by 0.65 eV. In cells four times as large, 9 energies at charge +1 moved by a mean of 0.02 eV (about 1%), 16 at +2 by 0.10 eV (2%), and 10 at higher charges by 0.25 eV (5%), and at worst by 0.53 eV. About a tenth of charged sites have a potential that is centred away from the guest, and can be further off. VASP's r²SCAN, at the same structures, differed from 21 energies of solution by a mean of 0.04 eV (1.5%). A search twice as hard found a site over 0.1 eV lower for 16 of 81 charges, and ended that much higher for 3. Real films have rarer and deeper sites, and other defects, than a few small cells do, and their density may differ.", "film_alone": {"atoms_in_a_cell": {"Nb": 30, "O": 75}, "density_g_per_cm3": 4.68, "r²SCAN_permittivity_at_Γ_as_a_median_of_three_cells": {"static": 28.26, "optical": 4.8}, "gap_at_Γ_eV": {"r²SCAN": 3.12, "r²SCAN+rVV10": 3.12, "PBEsol": 2.72, "HSE06": 4.12, "DD-PBE0": 4.53}}, "definitions": "An energy of solution is that of moving one atom from its own crystal (fcc Pd, relaxed in each semilocal method on a dense mesh), or from the vacuum, to the lowest site found in a cell. Any electrons go to or from the middle of that method's gap. A real contact sets another Fermi level, and each eV higher adds the charge × 1 eV, so a negative energy needn't mean that the metal dissolves. A charge is the whole cell's, and needn't be the guest's oxidation state. Its images are corrected by Kumagai and Oba's scheme. Charges from −1 to +2 were tried. A learned potential relaxed over 100 starts in a cell, in its voids and its bonds, and at each charge r²SCAN relaxed the lowest few and some others. In cell 1 r²SCAN also started from low sites found there for Ru, Rh and Fe. In cell 2 r²SCAN also started from low sites found there for W, Mo and Mg. The guest replaces no atom, so a slow reaction with the film could end lower. A charge has values only if r²SCAN leaves no loose electron, hole or spin in the film in at least half of the cells, though the film's own bonds may take up or give a pair of electrons. A level under 0 or over the gap lies in a band. Two of the film's atoms count as bonded up to 0.33 Å over their covalent radii's sum, unless both are Si, Ge, B or P and they share two or more N, O or C neighbours. A bond is listed as broken or made only if their distance also changes by over 0.5 Å, and a metal's contacts with metals, Si or Ge aren't listed.", "stablest_charge_at_mid-gap": {"r²SCAN": "+2", "r²SCAN+rVV10": "+2", "PBEsol": "+2", "HSE06": "+2", "DD-PBE0": "+2"}, "its_mean_energy_of_solution_eV": {"from_its_crystal": {"r²SCAN": 0.07, "r²SCAN+rVV10": -0.02, "PBEsol": 0.51}, "from_the_free_atom": {"r²SCAN": -4.02, "r²SCAN+rVV10": -4.46, "PBEsol": -3.93, "HSE06": -3.35, "DD-PBE0": -3.34}}, "references'_moments_μB": {"an_atom_of_its_crystal": {"r²SCAN": 0.4, "r²SCAN+rVV10": 0.4, "PBEsol": 0.2}}, "mean_charge_levels_over_the_valence_edge_eV": {"r²SCAN": {"+2/+1": 2.02, "+1/0": 2.3}, "r²SCAN+rVV10": {"+2/+1": 2.03, "+1/0": 2.28}, "PBEsol": {"+2/0": 1.83}, "HSE06": {"+2/+1": 2.49, "+1/0": 3.4}, "DD-PBE0": {"+2/+1": 2.73, "+1/0": 3.47}}, "methods_agree_on": {"the_stablest_charge": true, "the_sign_from_its_crystal": false, "the_sign_from_the_free_atom": true}, "by_charge": {"0": {"mean_from_its_crystal_eV": {"r²SCAN": 1.27, "r²SCAN+rVV10": 1.17, "PBEsol": 1.45}, "mean_from_the_free_atom_eV": {"r²SCAN": -2.83, "r²SCAN+rVV10": -3.27, "PBEsol": -2.99, "HSE06": -1.58, "DD-PBE0": -1.68}, "r²SCAN_lowest_sites": {"cell 1": {"from_its_crystal_eV": 1.66, "film's_bonds_changed": "none", "neighbours_Å": "O 2.06, O 2.11, O 2.53", "guest's_Bader_charge_e": 0.34, "cell's_moment_μB": 0, "highest_filled_level": {"over_the_film's_valence_edge_eV": 1.94, "share_on_the_guest": 0.66}, "atoms_within_3.6_Å_of_the_guest_xyz": "O -1.89 0.59 -0.58; O 1.59 -1.23 0.65; O 0.47 2.20 1.15; Nb -2.33 -1.15 -0.04; O -1.30 -2.14 1.16; O 1.53 -1.25 -2.01; Nb -1.66 2.38 0.40; O -2.03 1.24 2.04; O -1.86 -2.03 -1.74; O 0.95 1.56 -2.74; O 2.96 1.46 0.13; O -0.65 3.11 -1.05; O 2.27 0.46 2.46; Nb -0.14 -2.28 -2.57; O 0.59 -3.25 -1.14; O -0.48 -0.49 -3.43"}, "cell 2": {"from_its_crystal_eV": 0.88, "film's_bonds_changed": {"broken": {"Nb–O": 6}, "made": {"Nb–O": 7}}, "neighbours_Å": "O 2.05, O 2.10, O 2.38, Nb 2.54", "guest's_Bader_charge_e": 0.37, "cell's_moment_μB": 0, "highest_filled_level": {"over_the_film's_valence_edge_eV": 1.71, "share_on_the_guest": 0.69}, "atoms_within_3.6_Å_of_the_guest_xyz": "O 1.55 -0.14 -1.33; O -1.95 0.08 0.77; O 0.79 1.84 1.30; Nb -2.26 -0.32 -1.11; O 2.01 -1.26 1.20; O 0.20 -0.40 2.87; O -1.98 1.51 -1.70; Nb 0.91 -0.25 -2.95; O -2.01 -2.26 -0.78; Nb 0.54 -2.20 2.27; O -1.11 -0.70 -2.94; O 0.16 -3.31 0.71; Nb 0.76 1.38 3.15"}}}, "+1": {"mean_from_its_crystal_eV": {"r²SCAN": 0.53, "r²SCAN+rVV10": 0.44, "PBEsol": 0.99}, "mean_from_the_free_atom_eV": {"r²SCAN": -3.56, "r²SCAN+rVV10": -4.0, "PBEsol": -3.45, "HSE06": -2.92, "DD-PBE0": -2.88}, "r²SCAN_lowest_sites": {"cell 1": {"from_its_crystal_eV": 0.31, "charge_correction_in_that_eV": 0.03, "film's_bonds_changed": {"broken": {"Nb–O": 1}}, "neighbours_Å": "O 2.15, O 2.17, O 2.22, O 2.55", "guest's_Bader_charge_e": 0.74, "cell's_moment_μB": 1.0, "guest's_Hirshfeld_moment_μB": 0.77, "highest_filled_level": {"over_the_film's_valence_edge_eV": 1.45, "share_on_the_guest": 0.57}, "atoms_within_3.6_Å_of_the_guest_xyz": "O 0.32 1.87 -1.02; O 0.93 -0.72 -1.83; O -0.91 0.60 1.93; O -1.71 -1.68 0.85; O 1.46 -1.40 1.78; O 2.31 1.75 1.17; Nb 2.92 -0.18 1.16; O 2.76 -1.69 -0.13; O -1.07 -2.63 -1.73; Nb -2.54 -0.55 2.09; O 3.26 0.64 -0.66; Nb 2.30 2.41 -0.81; O -3.28 0.85 0.67; O 0.28 -3.50 0.41; O -1.49 3.05 1.12"}, "cell 2": {"from_its_crystal_eV": 0.75, "charge_correction_in_that_eV": 0.07, "film's_bonds_changed": {"broken": {"Nb–O": 3}, "made": {"Nb–O": 5}}, "neighbours_Å": "O 2.07, O 2.16, O 2.25, O 2.31", "guest's_Bader_charge_e": 0.68, "cell's_moment_μB": 1.0, "guest's_Hirshfeld_moment_μB": 0.71, "highest_filled_level": {"over_the_film's_valence_edge_eV": 1.48, "share_on_the_guest": 0.54}, "atoms_within_3.6_Å_of_the_guest_xyz": "O -0.62 -0.64 1.87; O 1.08 0.58 -1.78; O 1.25 1.41 1.23; O -1.24 -0.81 -1.77; Nb 1.84 1.88 -0.58; O 1.89 -1.33 1.46; O -1.09 -2.87 -0.01; Nb -0.37 0.42 -3.15; Nb -1.63 0.54 2.90; O 1.10 -2.85 -1.77; Nb -0.70 -2.93 -1.95"}}}, "+2": {"mean_from_its_crystal_eV": {"r²SCAN": 0.07, "r²SCAN+rVV10": -0.02, "PBEsol": 0.51}, "mean_from_the_free_atom_eV": {"r²SCAN": -4.02, "r²SCAN+rVV10": -4.46, "PBEsol": -3.93, "HSE06": -3.35, "DD-PBE0": -3.34}, "r²SCAN_lowest_sites": {"cell 1": {"from_its_crystal_eV": -0.1, "charge_correction_in_that_eV": 0.16, "film's_bonds_changed": {"broken": {"Nb–O": 1}}, "neighbours_Å": "O 2.00, O 2.03, O 2.06, O 2.15", "guest's_Bader_charge_e": 1.02, "cell's_moment_μB": 0, "highest_filled_level": {"over_the_film's_valence_edge_eV": 0.54, "share_on_the_guest": 0.59}, "lowest_empty_level": {"over_the_film's_valence_edge_eV": 2.35, "share_on_the_guest": 0.4}, "atoms_within_3.6_Å_of_the_guest_xyz": "O 0.63 1.72 -0.80; O 0.96 -0.79 -1.60; O -0.62 0.64 1.86; O -1.28 -1.53 0.81; O 1.86 -1.48 1.96; Nb -2.25 -0.56 2.20; O -3.02 0.88 0.74; O 2.52 1.74 1.32; O -0.94 -2.73 -1.67; O 2.98 -1.62 -0.06; Nb 3.22 -0.16 1.35; Nb -0.15 2.51 -2.43; O -1.18 3.10 1.23; O 0.56 -3.50 0.51"}, "cell 2": {"charge_correction_in_that_eV": 0.06, "film's_bonds_changed": {"broken": {"Nb–O": 4}, "made": {"Nb–O": 2}}, "neighbours_Å": "O 2.00, O 2.00, O 2.01, O 2.04, O 2.59", "guest's_Bader_charge_e": 1.02, "cell's_moment_μB": 0, "highest_filled_level": {"over_the_film's_valence_edge_eV": 0.86, "share_on_the_guest": 0.69}, "lowest_empty_level": {"over_the_film's_valence_edge_eV": 2.8, "share_on_the_guest": 0.38}, "atoms_within_3.6_Å_of_the_guest_xyz": "O -1.37 0.73 -1.26; O -0.12 1.21 1.59; O 1.34 -0.72 1.32; O 0.23 -1.34 -1.51; O -1.73 -1.92 0.13; Nb 1.84 1.14 1.87; Nb -1.69 -1.48 -1.99; O 2.48 1.80 0.31; O 2.91 -0.79 -0.99; O -1.68 2.89 0.50; Nb 2.83 -1.98 0.86"}}}}, "charges_with_no_value": {"−1": "In r²SCAN an electron lies in the film, away from the guest, in most or all of the cells."}, "doubts": ["Some of these results are doubtful; see the notes after them."], "notes_on_the_results": {"doubts": ["At charge 0 in cell 2, the film ends 0.41 eV lower in r²SCAN once the guest is taken out again, and that gain isn't counted.", "At charge +1 in cell 2, the film ends 0.67 eV lower in r²SCAN once the guest is taken out again, and that gain isn't counted.", "At charge +2 in cell 2, the film ends 0.31 eV lower in r²SCAN once the guest is taken out again, and that gain isn't counted."]}, "run_times": ["the guest's starting places, by geometry alone, 2 runs: 8 to 15 s each on 4 vCPUs (AMD EPYC 9755).", "relaxations with a learned potential, and not DFT, 16 runs (106 atoms): 4 to 15 s each on one shared H100.", "relaxations at each charge, in r²SCAN at the searches' cutoff, in our DFT code, 2 runs (106 atoms): 148 to 161 s each on one H100.", "relaxations at each charge, in r²SCAN at the searches' cutoff, in our DFT code, 7 runs (106 atoms): 518 to 2,212 s each on 4 vCPUs (AMD EPYC 9755).", "single points in r²SCAN, then r²SCAN+rVV10, then PBEsol, with the search for lower states, in our DFT code, 8 runs (105 to 106 atoms): 90 to 538 s each on 8 vCPUs (AMD EPYC, AMD EPYC 9755, AMD EPYC 9845, Intel Xeon).", "single points in HSE06, then DD-PBE0, with the search for lower states, in our DFT code, 2 runs (105 atoms): 14 to 19 s each on one H200.", "relaxations of the film with the guest taken out, in r²SCAN at the searches' cutoff, in our DFT code, 6 runs (105 atoms): 115 to 323 s each on 4 vCPUs (AMD EPYC 9755).", "single points in HSE06, then DD-PBE0, with the search for lower states, in our DFT code, 6 runs (106 atoms): 26 to 47 s each on one H100.", "single points in r²SCAN, with the search for lower states, in our DFT code, 5 runs (105 atoms): 89 to 263 s each on 8 vCPUs (AMD EPYC 9755).", "the free atom in r²SCAN, in our DFT code (1 atoms): 465 s on 8 vCPUs (AMD EPYC).", "the free atom in r²SCAN+rVV10, in our DFT code (1 atoms): 400 s on 8 vCPUs (AMD EPYC).", "the free atom in PBEsol, in our DFT code (1 atoms): 123 s on 8 vCPUs (AMD EPYC).", "the free atom in HSE06, in our DFT code (1 atoms): 120 s on 8 vCPUs (AMD EPYC).", "the free atom in DD-PBE0, in our DFT code (1 atoms): 119 s on 8 vCPUs (AMD EPYC 9755).", "the guest's own crystal, relaxed in r²SCAN, in our DFT code (1 atoms): 10 s on 8 vCPUs (AMD EPYC).", "the guest's own crystal, relaxed in r²SCAN+rVV10, in our DFT code (1 atoms): 13 s on 8 vCPUs (AMD EPYC).", "the guest's own crystal, relaxed in PBEsol, in our DFT code (1 atoms): 11 s on 8 vCPUs (AMD EPYC)."]}